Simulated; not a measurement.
{"formula": "La8Bi5Se", "space_group": "I-4", "property": "orbital make-up of the electronic states", "method": {"name": "r²SCAN+rVV10, with Löwdin's projections of the states", "program": "our DFT code", "known_error": "In our tests on 61 crystals, our DFT code and VASP agreed within 0.05 eV on a centre and 1 point on a share nine times in ten, but another choice of orbitals often changes a share by 10 to 60% of itself, and typically moves a centre by 0.1 eV, or by 0.3 for an early metal's d and 0.7 for a metal's p."}, "notes": ["Our DFT code projects the states on free atoms' orbitals, made orthogonal by Löwdin's method, and our own script averages over energy, so counts and shares are approximate.", "A shell's centre is the mean energy of the middle 80% of its filled states, over all its element's atoms, and its marks are the means around their 10% and 90% points. Its count includes its share of the bonds, so a formally empty shell has one too.", "Energies are from the Fermi level, and states are counted down to −12 eV, or −17 for La 5d, Bi 6s, Bi 6p and Se 4p. A shell may have gaps between its marks, so its centre is a mean and needn't be a level. Weight in a distant band can pull a mark far out, and the centre too.", "Densities of states are of both spins, and are converged to about 5%, except beside narrow peaks and in dips. Those at the Fermi level are averaged over about 0.1 eV, so beside a steep edge they take in its tail.", "The rest of the states lies in shells that aren't named, such as most elements' outer s, or in no orbital, as between the atoms. Most metals' empty p shells aren't projected on, so their neighbours' counts and shares take in part of that weight.", "The d shell of La is wide enough to take in part of the neighbours' states, so its weight in the filled states and at the Fermi level can be too high.", "The f shell of La is empty in the free atom, so its count is mixed in from other states, and its weight in the filled states and at the Fermi level depends much on the projection.", "These states are calculated without spin–orbit coupling, which would split Bi 6p and Se 4p."], "caution": "The crystal's structure or ground state is in some doubt; see the notes after the results.", "values": {"filled_shells": {"La 5d": {"electrons_per_atom": 2.2, "centre_eV": -1.99, "lower_mark_eV": null, "upper_mark_eV": -0.1}, "La 4f": {"electrons_per_atom": 0.1, "centre_eV": -1.62, "lower_mark_eV": -4.1, "upper_mark_eV": -0.1}, "Bi 6s": {"electrons_per_atom": 1.5, "centre_eV": -10.9, "lower_mark_eV": -11.1, "upper_mark_eV": -10.7}, "Bi 6p": {"electrons_per_atom": 3.5, "centre_eV": -2.49, "lower_mark_eV": -3.4, "upper_mark_eV": -1.7}, "Se 4p": {"electrons_per_atom": 4.4, "centre_eV": -4.36, "lower_mark_eV": -4.5, "upper_mark_eV": -3.2}}, "states_at_the_fermi_level_per_eV_per_atom": 0.96, "mean_states_per_eV_per_atom_in_ranges_from_the_fermi_level": {"−1.5 to 0 eV": 0.36, "−0.3 to 0 eV": 1.01, "0 to 0.3 eV": 0.81, "0 to 1.5 eV": 1.39}, "shares_at_the_fermi_level_percent": {"La 5d": 81, "La 4f": 7, "Bi 6p": 5, "Se 4p": 1, "the rest": 6}, "states_at_the_fermi_level_per_eV_per_atom_of_its_element": {"La 5d": 1.36, "La 4f": 0.12, "Bi 6s": 0.008, "Bi 6p": 0.14, "Se 4p": 0.076}}, "structure": {"cell": {"a": 9.679, "c": 9.808}, "sites": [["La", "8g", 0.0711, 0.3211, 0.9461], ["La", "8g", 0.0727, 0.196, 0.2974], ["Bi", "2a", 0, 0, 0], ["Bi", "8g", 0.118, 0.2451, 0.6246], ["Se", "2c", 0, 0.5, 0.25]], "relaxed_in": "r²SCAN+rVV10", "starting_structure": "a calculated one from the Alexandria database"}, "ground_state": {"method": "r²SCAN+rVV10", "program": "our DFT code", "energy_above_hull_meV_per_atom": 60, "magnetic_order": "ferromagnetic", "kind_of_order_is_decided_in_this_method": false}, "notes_on_the_results": {"notes": ["Part of La 5d lies far down, among the s bands, which pull its lower mark down to −6.5 eV, so that isn't given as a value.", "Within 1.5 eV of the Fermi level the density of states, per eV and atom and averaged over about 0.1 eV, is highest (4.38) at the upper end of that range. Unaveraged, it is under 0.002, as in a gap or a very light band, from about −1.12 to −0.92 eV.", "The remaining notes are on the crystal's structure and ground state.", "The magnetic order is undecided, since the lowest states are too close to rank with confidence. DFT often gives a metal weak moments that the real one lacks, so this one's may not be real."]}, "run_times": {"this_property": ["Our DFT code, r²SCAN+rVV10 single point with density of states (14 atoms, 5×5×5 k-mesh, 10×10×10 k-mesh for the density of states, spin-polarised): 4.0 min on 16 vCPUs (AMD EPYC)."]}}